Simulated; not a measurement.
{"formula": "Ba4Au3Si20", "space_group": "Pm-3n", "property": "shifts of the vibrations at Γ with pressure", "method": {"name": "harmonic modes at Γ, from force constants by perturbation theory in r²SCAN, in cells with 2% less and more volume, with the shape and atoms relaxed", "program": "The DFT code, with our own scripts for the modes and their slopes", "known_error": "In our only test on a metal, Sb, the slope was nearly twice the measured one, while in 14 insulators without moments, half of 62 measured slopes, all under 10 cm⁻¹ per GPa, were met within 0.4."}, "notes": ["A Grüneisen parameter is −d ln ν/d ln V, and a slope is that times the frequency over the bulk modulus, both at zero pressure and 0 K.", "Under 50 cm⁻¹ neither a Grüneisen parameter nor a slope counts as a value, since a small error in the forces can change them much.", "In our tests, two codes' Grüneisen parameters differed by up to 0.15 for lines above 170 cm⁻¹, and mostly by up to 0.4 for those from 90 to 150, and none under 90 was compared. For a line near 90 cm⁻¹ that pressure softens fast, they were −5.9 and −4.4.", "In our tests on 20 non-magnetic metals in r²SCAN, 1.5 times the k-points along each axis changed the highest line's Grüneisen parameter by 3% or less in 18, and by 10 and 14% in the other two.", "The k-points can move a metal's low modes far: in our tests a denser mesh raised one by half in one metal, and made a large imaginary one real in another.", "The values leave out spin–orbit coupling."], "caution": "Some of these results are doubtful; see the notes after them.", "values": {"highest_mode_slope_cm-1_per_GPa": 7.6, "highest_mode_gruneisen_parameter": 1.5, "least_gruneisen_parameter_of_modes_from_50_cm-1": -0.16, "modes": [{"frequency_cm-1": 49, "symmetry": "T2g", "allowed_in": "Raman", "gruneisen_parameter": null, "slope_cm-1_per_GPa": null, "kinetic_energy_and_motion": "Ba 92%"}, {"frequency_cm-1": 52, "symmetry": "T1g", "allowed_in": "neither Raman nor infrared", "gruneisen_parameter": 2.2, "slope_cm-1_per_GPa": 1.4, "kinetic_energy_and_motion": "Ba 96%"}, {"frequency_cm-1": 57, "symmetry": "T2u", "allowed_in": "neither Raman nor infrared", "gruneisen_parameter": 2.5, "slope_cm-1_per_GPa": 1.6, "kinetic_energy_and_motion": "Ba 97%"}, {"frequency_cm-1": 59, "symmetry": "T1u", "allowed_in": "infrared", "gruneisen_parameter": 2.5, "slope_cm-1_per_GPa": 1.7, "kinetic_energy_and_motion": "Ba 88%"}, {"frequency_cm-1": 72, "symmetry": "T1u", "allowed_in": "infrared", "gruneisen_parameter": 2.3, "slope_cm-1_per_GPa": 2.0, "kinetic_energy_and_motion": "Ba 54%, Au 41%"}, {"frequency_cm-1": 73, "symmetry": "Eg", "allowed_in": "Raman", "gruneisen_parameter": 2.2, "slope_cm-1_per_GPa": 1.9, "kinetic_energy_and_motion": "Ba 60%, Au 38%"}, {"frequency_cm-1": 75, "symmetry": "Eg", "allowed_in": "Raman", "gruneisen_parameter": 1.9, "slope_cm-1_per_GPa": 1.7, "kinetic_energy_and_motion": "Au 56%, Ba 38%"}, {"frequency_cm-1": 77, "symmetry": "T2g", "allowed_in": "Raman", "gruneisen_parameter": 1.0, "slope_cm-1_per_GPa": 0.9, "kinetic_energy_and_motion": "Au 65%, Si 34%"}, {"frequency_cm-1": 77, "symmetry": "A2g", "allowed_in": "neither Raman nor infrared", "gruneisen_parameter": 2.3, "slope_cm-1_per_GPa": 2.1, "kinetic_energy_and_motion": "Au 53%, Ba 46%"}, {"frequency_cm-1": 78, "symmetry": "T1g", "allowed_in": "neither Raman nor infrared", "gruneisen_parameter": 1.1, "slope_cm-1_per_GPa": 1.0, "kinetic_energy_and_motion": "Au 89%"}, {"frequency_cm-1": 78, "symmetry": "T1u", "allowed_in": "infrared", "gruneisen_parameter": 2.1, "slope_cm-1_per_GPa": 1.9, "kinetic_energy_and_motion": "Au 56%, Ba 39%"}, {"frequency_cm-1": 80, "symmetry": "T2u", "allowed_in": "neither Raman nor infrared", "gruneisen_parameter": 1.1, "slope_cm-1_per_GPa": 1.0, "kinetic_energy_and_motion": "Au 81%"}, {"frequency_cm-1": 81, "symmetry": "A2g", "allowed_in": "neither Raman nor infrared", "gruneisen_parameter": 2.3, "slope_cm-1_per_GPa": 2.1, "kinetic_energy_and_motion": "Ba 53%, Au 44%"}, {"frequency_cm-1": 90, "symmetry": "T2g", "allowed_in": "Raman", "gruneisen_parameter": -0.1, "slope_cm-1_per_GPa": -0.2, "kinetic_energy_and_motion": "Si 65%, Au 28%"}, {"frequency_cm-1": 100, "symmetry": "T1u", "allowed_in": "infrared", "gruneisen_parameter": 1.5, "slope_cm-1_per_GPa": 1.8, "kinetic_energy_and_motion": "Ba 67%, Au 29%"}, {"frequency_cm-1": 105, "symmetry": "T2u", "allowed_in": "neither Raman nor infrared", "gruneisen_parameter": 1.6, "slope_cm-1_per_GPa": 1.9, "kinetic_energy_and_motion": "Ba 91%"}, {"frequency_cm-1": 139, "symmetry": "T1u", "allowed_in": "infrared", "gruneisen_parameter": 1.4, "slope_cm-1_per_GPa": 2.3, "kinetic_energy_and_motion": "Si 64%, Au 20%, Ba 17%"}, {"frequency_cm-1": 142, "symmetry": "Eu", "allowed_in": "neither Raman nor infrared", "gruneisen_parameter": -0.1, "slope_cm-1_per_GPa": -0.1, "kinetic_energy_and_motion": "Si 100%"}, {"frequency_cm-1": 151, "symmetry": "T1g", "allowed_in": "neither Raman nor infrared", "gruneisen_parameter": 0.1, "slope_cm-1_per_GPa": 0.2, "kinetic_energy_and_motion": "Si 99%"}, {"frequency_cm-1": 164, "symmetry": "T2u", "allowed_in": "neither Raman nor infrared", "gruneisen_parameter": 0.1, "slope_cm-1_per_GPa": 0.2, "kinetic_energy_and_motion": "Si 99%"}, {"frequency_cm-1": 171, "symmetry": "T1g", "allowed_in": "neither Raman nor infrared", "gruneisen_parameter": 0.13, "slope_cm-1_per_GPa": 0.3, "kinetic_energy_and_motion": "Si 97%"}, {"frequency_cm-1": 177, "symmetry": "T1u", "allowed_in": "infrared", "gruneisen_parameter": 0.15, "slope_cm-1_per_GPa": 0.3, "kinetic_energy_and_motion": "Si 97%"}, {"frequency_cm-1": 181, "symmetry": "T1g", "allowed_in": "neither Raman nor infrared", "gruneisen_parameter": 0.22, "slope_cm-1_per_GPa": 0.5, "kinetic_energy_and_motion": "Si 99%"}, {"frequency_cm-1": 181, "symmetry": "T2u", "allowed_in": "neither Raman nor infrared", "gruneisen_parameter": 1.06, "slope_cm-1_per_GPa": 2.3, "kinetic_energy_and_motion": "Si 95%"}, {"frequency_cm-1": 183, "symmetry": "A2u", "allowed_in": "neither Raman nor infrared", "gruneisen_parameter": 0.22, "slope_cm-1_per_GPa": 0.5, "kinetic_energy_and_motion": "Si 100%"}, {"frequency_cm-1": 185, "symmetry": "Eu", "allowed_in": "neither Raman nor infrared", "gruneisen_parameter": -0.05, "slope_cm-1_per_GPa": -0.1, "kinetic_energy_and_motion": "Si 100%"}, {"frequency_cm-1": 193, "symmetry": "T2g", "allowed_in": "Raman", "gruneisen_parameter": -0.16, "slope_cm-1_per_GPa": -0.4, "kinetic_energy_and_motion": "Si 100%"}, {"frequency_cm-1": 215, "symmetry": "Eg", "allowed_in": "Raman", "gruneisen_parameter": 1.22, "slope_cm-1_per_GPa": 3.1, "kinetic_energy_and_motion": "Si 99%"}, {"frequency_cm-1": 224, "symmetry": "T1u", "allowed_in": "infrared", "gruneisen_parameter": 0.72, "slope_cm-1_per_GPa": 1.9, "kinetic_energy_and_motion": "Si 96%"}, {"frequency_cm-1": 228, "symmetry": "A2g", "allowed_in": "neither Raman nor infrared", "gruneisen_parameter": 0.56, "slope_cm-1_per_GPa": 1.5, "kinetic_energy_and_motion": "Si 99%"}, {"frequency_cm-1": 228, "symmetry": "Eg", "allowed_in": "Raman", "gruneisen_parameter": 1.05, "slope_cm-1_per_GPa": 2.8, "kinetic_energy_and_motion": "Si 95%"}, {"frequency_cm-1": 253, "symmetry": "T2g", "allowed_in": "Raman", "gruneisen_parameter": 1.45, "slope_cm-1_per_GPa": 4.3, "kinetic_energy_and_motion": "Si 96%"}, {"frequency_cm-1": 261, "symmetry": "T2u", "allowed_in": "neither Raman nor infrared", "gruneisen_parameter": 1.4, "slope_cm-1_per_GPa": 4.3, "kinetic_energy_and_motion": "Si 98%"}, {"frequency_cm-1": 273, "symmetry": "T1u", "allowed_in": "infrared", "gruneisen_parameter": 1.25, "slope_cm-1_per_GPa": 4.0, "kinetic_energy_and_motion": "Si 96%; stretches Au–Si"}, {"frequency_cm-1": 274, "symmetry": "T1g", "allowed_in": "neither Raman nor infrared", "gruneisen_parameter": 1.31, "slope_cm-1_per_GPa": 4.2, "kinetic_energy_and_motion": "Si 94%; stretches Au–Si"}, {"frequency_cm-1": 307, "symmetry": "T2g", "allowed_in": "Raman", "gruneisen_parameter": 1.3, "slope_cm-1_per_GPa": 4.7, "kinetic_energy_and_motion": "Si 98%"}, {"frequency_cm-1": 312, "symmetry": "A1u", "allowed_in": "neither Raman nor infrared", "gruneisen_parameter": 1.17, "slope_cm-1_per_GPa": 4.3, "kinetic_energy_and_motion": "Si 100%"}, {"frequency_cm-1": 312, "symmetry": "A1g", "allowed_in": "Raman", "gruneisen_parameter": 1.37, "slope_cm-1_per_GPa": 5.0, "kinetic_energy_and_motion": "Si 100%"}, {"frequency_cm-1": 320, "symmetry": "A2g", "allowed_in": "neither Raman nor infrared", "gruneisen_parameter": 1.8, "slope_cm-1_per_GPa": 6.8, "kinetic_energy_and_motion": "Si 97%; stretches Au–Si"}, {"frequency_cm-1": 320, "symmetry": "T1u", "allowed_in": "infrared", "gruneisen_parameter": 1.86, "slope_cm-1_per_GPa": 7.0, "kinetic_energy_and_motion": "Si 97%; stretches Au–Si and Si–Si"}, {"frequency_cm-1": 322, "symmetry": "T2u", "allowed_in": "neither Raman nor infrared", "gruneisen_parameter": 1.4, "slope_cm-1_per_GPa": 5.3, "kinetic_energy_and_motion": "Si 99%; stretches Au–Si"}, {"frequency_cm-1": 331, "symmetry": "Eg", "allowed_in": "Raman", "gruneisen_parameter": 2.07, "slope_cm-1_per_GPa": 8.1, "kinetic_energy_and_motion": "Si 100%; stretches Au–Si and Si–Si"}, {"frequency_cm-1": 336, "symmetry": "T1g", "allowed_in": "neither Raman nor infrared", "gruneisen_parameter": 1.44, "slope_cm-1_per_GPa": 5.7, "kinetic_energy_and_motion": "Si 99%; stretches Si–Si"}, {"frequency_cm-1": 340, "symmetry": "Eg", "allowed_in": "Raman", "gruneisen_parameter": 2.17, "slope_cm-1_per_GPa": 8.7, "kinetic_energy_and_motion": "Si 99%; stretches Si–Si and Au–Si"}, {"frequency_cm-1": 348, "symmetry": "A2g", "allowed_in": "neither Raman nor infrared", "gruneisen_parameter": 2.01, "slope_cm-1_per_GPa": 8.2, "kinetic_energy_and_motion": "Si 99%; stretches Si–Si"}, {"frequency_cm-1": 349, "symmetry": "T2u", "allowed_in": "neither Raman nor infrared", "gruneisen_parameter": 1.87, "slope_cm-1_per_GPa": 7.7, "kinetic_energy_and_motion": "Si 99%; stretches Si–Si"}, {"frequency_cm-1": 350, "symmetry": "A1g", "allowed_in": "Raman", "gruneisen_parameter": 2.17, "slope_cm-1_per_GPa": 8.9, "kinetic_energy_and_motion": "Si 100%; stretches Si–Si and Au–Si"}, {"frequency_cm-1": 351, "symmetry": "T1u", "allowed_in": "infrared", "gruneisen_parameter": 1.72, "slope_cm-1_per_GPa": 7.1, "kinetic_energy_and_motion": "Si 100%; stretches Si–Si"}, {"frequency_cm-1": 363, "symmetry": "A2u", "allowed_in": "neither Raman nor infrared", "gruneisen_parameter": 1.16, "slope_cm-1_per_GPa": 5.0, "kinetic_energy_and_motion": "Si 100%; stretches Si–Si"}, {"frequency_cm-1": 372, "symmetry": "T2u", "allowed_in": "neither Raman nor infrared", "gruneisen_parameter": 1.6, "slope_cm-1_per_GPa": 7.0, "kinetic_energy_and_motion": "Si 100%; stretches Si–Si"}, {"frequency_cm-1": 375, "symmetry": "T2g", "allowed_in": "Raman", "gruneisen_parameter": 1.43, "slope_cm-1_per_GPa": 6.3, "kinetic_energy_and_motion": "Si 100%; stretches Si–Si"}, {"frequency_cm-1": 381, "symmetry": "T1g", "allowed_in": "neither Raman nor infrared", "gruneisen_parameter": 1.39, "slope_cm-1_per_GPa": 6.2, "kinetic_energy_and_motion": "Si 100%; stretches Si–Si"}, {"frequency_cm-1": 385, "symmetry": "Eg", "allowed_in": "Raman", "gruneisen_parameter": 1.56, "slope_cm-1_per_GPa": 7.0, "kinetic_energy_and_motion": "Si 100%; stretches Si–Si"}, {"frequency_cm-1": 388, "symmetry": "T1u", "allowed_in": "infrared", "gruneisen_parameter": 1.37, "slope_cm-1_per_GPa": 6.3, "kinetic_energy_and_motion": "Si 100%; stretches Si–Si"}, {"frequency_cm-1": 398, "symmetry": "T1u", "allowed_in": "infrared", "gruneisen_parameter": 1.45, "slope_cm-1_per_GPa": 6.8, "kinetic_energy_and_motion": "Si 100%; stretches Si–Si"}, {"frequency_cm-1": 403, "symmetry": "T2u", "allowed_in": "neither Raman nor infrared", "gruneisen_parameter": 1.34, "slope_cm-1_per_GPa": 6.3, "kinetic_energy_and_motion": "Si 100%; stretches Si–Si"}, {"frequency_cm-1": 406, "symmetry": "Eg", "allowed_in": "Raman", "gruneisen_parameter": 1.24, "slope_cm-1_per_GPa": 5.9, "kinetic_energy_and_motion": "Si 100%; stretches Si–Si"}, {"frequency_cm-1": 408, "symmetry": "Eu", "allowed_in": "neither Raman nor infrared", "gruneisen_parameter": 1.35, "slope_cm-1_per_GPa": 6.5, "kinetic_energy_and_motion": "Si 100%; stretches Si–Si"}, {"frequency_cm-1": 409, "symmetry": "Eu", "allowed_in": "neither Raman nor infrared", "gruneisen_parameter": 1.24, "slope_cm-1_per_GPa": 6.0, "kinetic_energy_and_motion": "Si 100%; stretches Si–Si"}, {"frequency_cm-1": 410, "symmetry": "T2g", "allowed_in": "Raman", "gruneisen_parameter": 1.33, "slope_cm-1_per_GPa": 6.4, "kinetic_energy_and_motion": "Si 100%; stretches Si–Si"}, {"frequency_cm-1": 415, "symmetry": "T1g", "allowed_in": "neither Raman nor infrared", "gruneisen_parameter": 1.23, "slope_cm-1_per_GPa": 6.0, "kinetic_energy_and_motion": "Si 100%; stretches Si–Si"}, {"frequency_cm-1": 423, "symmetry": "A1g", "allowed_in": "Raman", "gruneisen_parameter": 1.56, "slope_cm-1_per_GPa": 7.8, "kinetic_energy_and_motion": "Si 100%; stretches Si–Si"}, {"frequency_cm-1": 425, "symmetry": "A1u", "allowed_in": "neither Raman nor infrared", "gruneisen_parameter": 1.58, "slope_cm-1_per_GPa": 7.9, "kinetic_energy_and_motion": "Si 100%; stretches Si–Si"}, {"frequency_cm-1": 426, "symmetry": "T2g", "allowed_in": "Raman", "gruneisen_parameter": 1.52, "slope_cm-1_per_GPa": 7.6, "kinetic_energy_and_motion": "Si 100%; stretches Si–Si"}, {"frequency_cm-1": 429, "symmetry": "T2u", "allowed_in": "neither Raman nor infrared", "gruneisen_parameter": 1.5, "slope_cm-1_per_GPa": 7.6, "kinetic_energy_and_motion": "Si 100%; stretches Si–Si"}], "bulk_modulus_GPa": 85}, "structure": {"cell": {"a": 10.456}, "sites": [["Ba", "2a", 0, 0, 0], ["Ba", "6c", 0.25, 0, 0.5], ["Au", "6d", 0.25, 0.5, 0], ["Si", "16i", 0.1837, 0.1837, 0.1837], ["Si", "24k", 0, 0.1172, 0.3049]], "relaxed_in": "r²SCAN", "starting_structure": "a calculated one from the Materials Project"}, "ground_state": {"method": "r²SCAN", "program": "dft", "energy_above_hull_meV_per_atom": 0, "magnetic_order": "none"}, "notes_on_the_results": {"notes": ["If it's really a metal, free electrons largely hide the infrared lines.", "A separate calculation of its harmonic spectrum, by frozen waves, found no imaginary mode at its own wavevectors."]}, "run_times": {"this_property": ["r²SCAN relaxation in a fixed cell, 3 runs (54 atoms, 5×5×5 k-mesh): from 13 s (2 steps) to 26 s (3 steps) on 16 vCPUs (AMD EPYC), summing to 58 s.", "r²SCAN DFPT Γ-point phonons with their ground state, 3 runs (54 atoms, 5×5×5 k-mesh): 1.9 to 2.0 h each on 32 vCPUs (Intel Xeon), summing to 5.8 h.", "Together these used 186 vCPU-hours."]}}